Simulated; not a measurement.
{"material": "amorphous Ga₄₅Sn₂₈In₂₇ oxide", "family": "amorphous oxide semiconductors", "design": {"base": "Ga", "second": "In", "second_percent": 27, "third": "Sn", "third_percent": 28, "fourth": null, "fourth_percent": 0}, "nominal_atomic_percent": {"Ga": 17.05, "In": 10.23, "O": 62.12, "Sn": 10.61}, "method": "One cell of this glass, which learned potentials quenched from the melt and DFT then relaxed. One cell's values scatter about the glass's. Springs kept the hot anions from pairing. So fast a quench leaves more disorder than a real glass has, and the composition may really crystallise or unmix. VASP then calculated the cells in r²SCAN+rVV10 at one k-point, without spin. A cell counts as relaxed if no force is over 0.15 eV/Å. A learned potential proposes how the ions follow a strain or a field, and directions in which it slides are pinned. That can leave one cell's modulus a fifth too high. The moduli are Voigt's averages, an upper bound. Neighbours are counted within 1.32 times the cation's usual distance to its three nearest anions, and their means are over the cations. The mean bond length averages each kind of bond's median. The formation energy is from the elements' crystals and molecules, whose runs had their own cutoff and k-meshes, with no correction. The electrons' responses are plain r²SCAN's. ε∞ is from our DFT code, by perturbation theory on a 3×3×3 mesh, with the cells as VASP had relaxed them. The ions' part of κ is VASP's, with Born charges from a finite field at one k-point. The spectrum is VASP's, of independent electrons on a 3×3×3 mesh, with the empty bands raised by HSE06's shift. Tauc's line is fitted where α is 30,000 to 200,000 per cm, and no gap is given where it ends well below the cells' lowest transitions. The index is at 633 nm, from our DFT code's ε∞, with that spectrum's dispersion.", "check_against_measurements": {"summary": "Against measurements on dense films and bulk glasses of oxides and oxynitrides, this method's mean error, and its root-mean-square error in a change, were: density 1% low and 5% (45 cases); Young's modulus 18% low and 21% (29 cases); index 1% high and 3% (34 cases); dielectric constant κ 3% low and 37% (76 cases); Tauc gap 13% low and 23% (31 cases, and 1 with no value). Over amorphous materials of all sorts, they were 1% high and 2% for 50 bond lengths, and 1% high and 13% for 53 coordination numbers. No formation energy or thermal conductivity was compared. Those cases had ε∞ from VASP's finite field at one k-point, so the index and κ with our DFT code's ε∞ haven't been compared with measurements.", "properties": {"density": {"bar": "met", "least_change_taken_as_resolved": "12%"}, "Young's modulus": {"bar": "missed, with an error in a change of 21% (23% among films), against a bar of 11% and 64% for predicting no change", "least_change_taken_as_resolved": "26%"}, "refractive index": {"bar": "missed, with an error in a change of 4.1% among films, against a bar of 3.5% and 19% for predicting no change", "least_change_taken_as_resolved": "7%"}, "dielectric constant κ": {"bar": "missed, with an error in a change of 37% (45% among films), against a bar of 15% and 90% for predicting no change", "least_change_taken_as_resolved": "57%"}, "mean bond length": {"bar": "missed, with an error in a change of 2.7% among films, against a bar of 2% and 22% for predicting no change", "least_change_taken_as_resolved": "4%"}, "mean coordination number": {"bar": "missed, with an error in a change of 13% (15% among films), against a bar of 10% and 69% for predicting no change", "least_change_taken_as_resolved": "17%"}}}, "atoms_in_the_cell": {"Ga": 18, "In": 10, "O": 64, "Sn": 11}, "density_g_per_cm3": 5.952, "youngs_modulus_gpa": 112.44, "mean_coordination": 5.333, "mean_bond_length_angstrom": 2.023, "formation_energy_ev_per_atom": -1.864, "static_dielectric_constant": 13.394, "refractive_index": 2.026, "bulk_modulus_gpa": 119.792, "shear_modulus_gpa": 41.844, "electronic_dielectric_constant": 3.939, "hse06_gap_between_levels_at_gamma_ev": 2.789, "failures": [], "structure_from_the_learned_potential": {"cubic_cell_side_angstrom": 10.984, "positions_angstrom": {"Ga": [[2.308, 9.604, 10.863], [3.955, 9.159, 5.447], [1.232, 2.293, 4.701], [2.533, 6.346, 0.703], [9.907, 2.945, 8.379], [4.477, 3.824, 5.495], [9.09, 1.797, 5.182], [9.101, 9.568, 6.605], [0.855, 6.81, 9.5], [0.132, 8.336, 2.198], [7.893, 0.733, 8.001], [8.853, 5.187, 10.051], [3.657, 3.843, 10.924], [5.708, 9.836, 10.162], [4.782, 6.837, 3.262], [8.408, 10.139, 1.557], [3.996, 1.103, 4.103], [3.006, 4.455, 3.119]], "In": [[10.528, 0.505, 10.225], [8.932, 2.543, 2.429], [5.27, 9.635, 2.105], [10.197, 5.906, 7.053], [7.761, 7.193, 2.168], [5.971, 6.379, 10.301], [6.695, 2.333, 10.209], [2.932, 6.354, 6.44], [8.589, 8.442, 9.782], [6.893, 4.292, 7.71]], "O": [[9.32, 8.493, 1.921], [9.975, 6.854, 9.207], [4.96, 10.616, 4.845], [7.425, 1.856, 1.142], [8.911, 2.074, 6.977], [1.325, 6.747, 7.75], [6.113, 6.155, 8.033], [5.956, 0.337, 9.149], [7.499, 1.603, 4.014], [9.53, 0.479, 2.126], [0.771, 6.657, 2.366], [0.271, 9.422, 3.732], [4.113, 9.732, 0.177], [3.107, 1.476, 8.427], [5.017, 2.803, 0.454], [1.164, 9.761, 1.386], [4.648, 7.71, 6.386], [10.039, 3.732, 10.271], [1.052, 5.55, 10.863], [6.632, 0.584, 6.645], [3.354, 4.351, 7.011], [7.302, 8.973, 6.043], [10.44, 3.948, 1.998], [5.793, 7.289, 1.603], [4.92, 0.747, 2.529], [10.662, 1.609, 4.048], [5.752, 2.697, 8.306], [3.497, 10.36, 6.977], [4.191, 1.998, 5.751], [7.103, 4.05, 2.667], [8.601, 1.668, 9.448], [3.434, 6.047, 2.259], [0.588, 1.538, 0.835], [6.39, 6.592, 4.24], [9.295, 3.685, 4.518], [2.172, 1.003, 3.668], [8.104, 6.649, 0.036], [4.221, 8.561, 3.546], [8.961, 10.849, 5.314], [6.462, 8.309, 9.499], [6.777, 10.019, 0.661], [2.192, 3.402, 9.903], [9.852, 7.95, 6.437], [8.126, 5.901, 6.14], [0.325, 1.628, 8.659], [4.337, 3.136, 3.509], [8.878, 4.591, 8.214], [1.314, 10.302, 9.506], [2.403, 8.125, 5.407], [2.018, 7.8, 10.624], [6.286, 4.015, 5.698], [4.007, 5.63, 10.581], [0.276, 4.081, 7.546], [0.371, 10.079, 6.616], [9.424, 9.947, 10.881], [1.451, 4.009, 4.074], [1.524, 1.85, 6.402], [2.466, 3.801, 1.427], [7.208, 9.621, 3.108], [7.054, 4.467, 10.083], [3.85, 5.432, 4.65], [8.953, 6.046, 3.373], [0.337, 6.273, 5.197], [8.758, 10.081, 8.297]], "Sn": [[0.496, 0.296, 2.617], [10.803, 5.254, 3.526], [5.887, 2.485, 2.279], [7.627, 4.883, 4.437], [1.995, 3.15, 7.926], [0.513, 8.418, 5.455], [4.831, 1.016, 7.467], [7.002, 10.678, 4.796], [6.549, 7.181, 6.34], [0.705, 3.577, 0.41], [1.684, 0.13, 7.668]]}}, "structure_relaxed_by_dft": {"cubic_cell_side_angstrom": 10.971, "positions_angstrom": {"Ga": [[2.308, 9.595, 10.828], [3.938, 9.161, 5.436], [1.238, 2.291, 4.687], [2.524, 6.322, 0.705], [9.873, 2.935, 8.378], [4.481, 3.819, 5.487], [9.062, 1.827, 5.171], [9.205, 9.624, 6.611], [0.856, 6.798, 9.483], [0.15, 8.326, 2.169], [7.841, 0.723, 8.006], [8.837, 5.166, 10.057], [3.67, 3.817, 10.914], [5.712, 9.819, 10.135], [4.774, 6.834, 3.284], [8.401, 10.102, 1.565], [3.994, 1.105, 4.086], [3.021, 4.45, 3.115]], "In": [[10.483, 0.499, 10.226], [8.968, 2.534, 2.405], [5.265, 9.615, 2.096], [10.183, 5.904, 7.054], [7.751, 7.163, 2.16], [5.959, 6.362, 10.28], [6.669, 2.334, 10.211], [2.961, 6.358, 6.45], [8.592, 8.422, 9.754], [6.883, 4.266, 7.696]], "O": [[9.315, 8.458, 1.94], [9.964, 6.848, 9.172], [4.96, 10.612, 4.842], [7.452, 1.87, 1.138], [8.856, 2.096, 6.972], [1.337, 6.739, 7.731], [6.091, 6.137, 8.007], [5.959, 0.334, 9.113], [7.45, 1.606, 3.98], [9.525, 0.463, 2.117], [0.799, 6.645, 2.359], [0.272, 9.417, 3.718], [4.114, 9.729, 0.162], [3.078, 1.467, 8.422], [5.029, 2.79, 0.498], [1.181, 9.755, 1.376], [4.658, 7.72, 6.38], [10.014, 3.702, 10.277], [1.03, 5.536, 10.851], [6.599, 0.615, 6.619], [3.342, 4.348, 6.998], [7.326, 8.998, 6.073], [10.453, 3.949, 1.993], [5.782, 7.296, 1.608], [4.929, 0.737, 2.513], [10.644, 1.624, 4.017], [5.688, 2.71, 8.311], [3.454, 10.356, 6.951], [4.14, 1.996, 5.752], [7.088, 4.081, 2.667], [8.566, 1.669, 9.449], [3.446, 6.041, 2.252], [0.582, 1.532, 0.837], [6.392, 6.6, 4.26], [9.286, 3.687, 4.513], [2.169, 0.988, 3.658], [8.103, 6.641, 0.041], [4.195, 8.563, 3.544], [8.957, 10.877, 5.293], [6.469, 8.287, 9.467], [6.773, 10.025, 0.65], [2.191, 3.395, 9.886], [9.821, 7.937, 6.398], [8.129, 5.896, 6.144], [0.296, 1.608, 8.654], [4.35, 3.126, 3.517], [8.855, 4.587, 8.218], [1.286, 10.269, 9.476], [2.392, 8.112, 5.414], [2.018, 7.787, 10.615], [6.296, 3.982, 5.685], [4.006, 5.613, 10.567], [0.266, 4.084, 7.56], [0.335, 10.047, 6.601], [9.433, 9.896, 10.881], [1.462, 4.009, 4.071], [1.466, 1.844, 6.4], [2.468, 3.788, 1.427], [7.198, 9.6, 3.109], [7.027, 4.46, 10.081], [3.861, 5.444, 4.652], [8.955, 6.039, 3.372], [0.333, 6.245, 5.191], [8.767, 10.087, 8.306]], "Sn": [[0.501, 0.292, 2.611], [10.802, 5.247, 3.516], [5.934, 2.462, 2.318], [7.623, 4.89, 4.438], [1.986, 3.152, 7.911], [0.502, 8.372, 5.413], [4.8, 1.019, 7.452], [7.0, 10.651, 4.8], [6.57, 7.207, 6.351], [0.713, 3.558, 0.4], [1.647, 0.136, 7.656]]}}, "run_times": ["r²SCAN response to a field in our DFT code, 4 runs (100 to 103 atoms): 29 to 33 s each on one H100."]}